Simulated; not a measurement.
{"material": "amorphous La₆₁Si₃₀Hf₉ oxynitride with 38% N", "family": "amorphous high-κ oxides", "design": {"base": "La", "second": "Hf", "second_percent": 9, "third": "Si", "third_percent": 30, "fourth": null, "fourth_percent": 0, "nitrogen": 38}, "nominal_atomic_percent": {"Hf": 3.71, "La": 25.16, "N": 22.33, "O": 36.43, "Si": 12.37}, "method": "One cell of this glass, which learned potentials quenched from the melt and DFT then relaxed. One cell's values scatter about the glass's. Springs kept the hot anions from pairing. So fast a quench leaves more disorder than a real glass has, and the composition may really crystallise or unmix. VASP then calculated the cells in r²SCAN+rVV10 at one k-point, without spin. A cell counts as relaxed if no force is over 0.15 eV/Å. A learned potential proposes how the ions follow a strain or a field, and directions in which it slides are pinned. That can leave one cell's modulus a fifth too high. The moduli are Voigt's averages, an upper bound. Neighbours are counted within 1.32 times the cation's usual distance to its three nearest anions, and their means are over the cations. The mean bond length averages each kind of bond's median. The formation energy is from the elements' crystals and molecules, whose runs had their own cutoff and k-meshes, with no correction. The electrons' responses are plain r²SCAN's. The spectrum is of independent electrons on a finer mesh, with the empty bands raised by HSE06's shift. Tauc's line is fitted where α is 30,000 to 200,000 per cm, and no gap is given where it ends well below the cells' lowest transitions. The index is at 633 nm, from ε∞ in a finite field, with that spectrum's dispersion.", "check_against_measurements": {"summary": "Against measurements on dense films and bulk glasses of oxides and oxynitrides, this method's mean error, and its root-mean-square error in a change, were: density 1% low and 5% (45 cases); Young's modulus 18% low and 21% (29 cases); index 1% high and 3% (34 cases); dielectric constant κ 3% low and 37% (76 cases); Tauc gap 13% low and 23% (31 cases, and 1 with no value). Over amorphous materials of all sorts, they were 1% high and 2% for 50 bond lengths, and 1% high and 13% for 53 coordination numbers. No formation energy or thermal conductivity was compared.", "properties": {"density": {"bar": "met", "least_change_taken_as_resolved": "12%"}, "Young's modulus": {"bar": "missed, with an error in a change of 21% (23% among films), against a bar of 11% and 64% for predicting no change", "least_change_taken_as_resolved": "26%"}, "refractive index": {"bar": "missed, with an error in a change of 4.1% among films, against a bar of 3.5% and 19% for predicting no change", "least_change_taken_as_resolved": "7%"}, "dielectric constant κ": {"bar": "missed, with an error in a change of 37% (45% among films), against a bar of 15% and 90% for predicting no change", "least_change_taken_as_resolved": "57%"}, "Tauc gap": {"bar": "missed, with an error in a change of 23%, against a bar of 9% and 39% for predicting no change", "least_change_taken_as_resolved": "26%"}, "mean bond length": {"bar": "missed, with an error in a change of 2.7% among films, against a bar of 2% and 22% for predicting no change", "least_change_taken_as_resolved": "4%"}, "mean coordination number": {"bar": "missed, with an error in a change of 13% (15% among films), against a bar of 10% and 69% for predicting no change", "least_change_taken_as_resolved": "17%"}}}, "known_limit": "In the comparison with measurements, five of nine films with much La or Zr had a calculated κ of 1.6 to 1.8 times the measured one, though two of LaLuO₃ had a third too little. So a rise in κ that comes from adding either may not be real.", "atoms_in_the_cell": {"Hf": 3, "La": 25, "N": 21, "O": 36, "Si": 12}, "density_g_per_cm3": 5.797, "youngs_modulus_gpa": 88.695, "mean_coordination": 5.725, "mean_bond_length_angstrom": 2.327, "formation_energy_ev_per_atom": -2.77, "bulk_modulus_gpa": 80.034, "shear_modulus_gpa": 33.717, "failures": [], "structure_from_the_learned_potential": {"cubic_cell_side_angstrom": 11.453, "positions_angstrom": {"Hf": [[2.46, 2.821, 4.223], [1.731, 3.057, 9.969], [9.579, 3.623, 8.376]], "La": [[8.626, 9.004, 8.711], [11.088, 4.014, 1.784], [6.929, 0.968, 7.752], [5.017, 1.307, 1.105], [3.386, 4.659, 1.218], [9.356, 6.474, 4.843], [1.45, 0.693, 1.435], [9.288, 2.915, 5.28], [3.58, 6.236, 9.151], [9.43, 0.855, 10.472], [6.285, 7.08, 10.686], [5.604, 8.636, 6.769], [3.686, 10.556, 9.264], [0.912, 4.68, 6.689], [11.225, 6.034, 10.014], [1.45, 8.222, 7.204], [2.807, 8.713, 0.987], [0.299, 9.677, 4.185], [0.405, 0.947, 7.542], [3.978, 11.383, 5.021], [6.859, 8.878, 2.792], [6.633, 5.061, 7.292], [7.64, 4.001, 0.37], [10.254, 9.071, 0.955], [5.976, 3.464, 4.049]], "N": [[9.797, 1.525, 8.21], [9.376, 2.503, 0.784], [2.635, 5.022, 4.503], [9.324, 5.089, 2.787], [10.011, 4.762, 6.727], [7.418, 11.021, 9.714], [3.981, 2.446, 5.542], [7.975, 10.519, 4.125], [6.854, 7.363, 8.381], [3.691, 3.28, 10.63], [0.554, 2.745, 5.227], [5.086, 2.564, 8.223], [4.863, 9.182, 4.233], [1.333, 10.274, 8.608], [9.112, 7.935, 2.743], [1.787, 0.597, 4.01], [2.611, 7.642, 3.224], [3.894, 4.808, 7.088], [1.513, 6.275, 8.407], [2.899, 2.557, 2.239], [10.812, 1.724, 3.011]], "O": [[10.948, 0.217, 5.386], [9.646, 11.336, 1.36], [3.564, 7.234, 5.779], [0.536, 6.765, 4.832], [4.833, 10.881, 7.237], [0.152, 3.755, 8.834], [0.83, 9.841, 1.979], [3.287, 11.049, 0.471], [9.907, 8.966, 5.664], [5.668, 3.611, 1.771], [7.445, 6.364, 1.205], [7.713, 4.499, 5.116], [0.969, 8.584, 10.888], [7.852, 8.853, 11.204], [7.748, 10.103, 6.827], [5.341, 9.351, 10.635], [5.718, 0.723, 3.442], [1.183, 4.484, 11.284], [5.358, 5.543, 4.981], [2.384, 9.428, 5.276], [9.068, 4.741, 9.944], [10.463, 10.219, 10.225], [10.951, 8.23, 8.772], [5.84, 4.751, 9.784], [0.897, 1.427, 10.588], [8.095, 1.568, 2.964], [1.217, 5.61, 2.341], [10.071, 6.591, 0.59], [7.773, 3.181, 7.581], [2.37, 2.619, 7.895], [6.521, 10.785, 1.029], [6.275, 2.306, 10.677], [3.624, 8.441, 8.342], [7.511, 8.109, 5.172], [7.273, 1.477, 5.352], [3.919, 6.805, 0.034]], "Si": [[3.442, 8.37, 4.483], [1.687, 6.285, 3.722], [7.267, 0.563, 3.994], [6.775, 10.142, 11.001], [8.381, 9.509, 5.425], [0.268, 1.278, 4.385], [3.863, 5.58, 5.566], [5.179, 3.201, 9.806], [0.307, 9.428, 9.632], [3.849, 3.047, 7.168], [8.987, 6.473, 1.86], [9.472, 1.36, 2.032]]}}, "structure_relaxed_by_dft": {"cubic_cell_side_angstrom": 11.432, "positions_angstrom": {"Hf": [[2.404, 2.774, 4.295], [1.774, 3.203, 10.045], [9.481, 3.604, 8.465]], "La": [[8.63, 9.099, 8.541], [11.024, 4.042, 1.305], [6.81, 0.975, 7.644], [5.039, 1.34, 1.079], [3.443, 4.695, 1.373], [9.289, 6.343, 4.787], [1.51, 0.673, 1.582], [9.242, 2.863, 5.265], [3.415, 6.133, 9.335], [8.99, 0.797, 10.555], [6.39, 7.032, 10.588], [5.551, 8.525, 6.695], [3.837, 10.519, 9.222], [0.851, 4.638, 6.726], [11.128, 6.179, 9.784], [1.6, 8.299, 7.158], [3.009, 8.719, 1.04], [11.42, 9.509, 4.109], [0.291, 1.002, 7.565], [3.885, 11.257, 4.821], [6.875, 8.842, 2.611], [6.658, 5.094, 7.251], [7.624, 4.127, 0.584], [10.408, 9.16, 0.788], [5.852, 3.344, 4.107]], "N": [[9.633, 1.498, 8.354], [9.228, 2.456, 0.784], [2.586, 4.906, 4.733], [9.349, 5.124, 2.578], [9.904, 4.783, 6.817], [6.979, 10.926, 9.524], [3.897, 2.385, 5.645], [7.97, 10.434, 4.037], [6.963, 7.412, 8.285], [3.758, 3.297, 10.716], [0.463, 2.603, 5.453], [5.036, 2.471, 8.315], [4.635, 9.062, 3.693], [1.496, 10.428, 8.51], [9.401, 8.044, 2.731], [1.722, 0.607, 4.052], [2.539, 7.214, 3.062], [3.876, 4.784, 7.239], [1.454, 6.356, 8.274], [3.222, 2.451, 2.457], [10.848, 1.862, 3.025]], "O": [[10.771, 0.144, 5.331], [9.771, 11.336, 1.441], [3.567, 7.211, 5.68], [0.418, 6.575, 4.788], [4.696, 10.732, 7.022], [0.088, 3.704, 8.901], [0.909, 9.757, 2.017], [3.37, 11.126, 0.449], [9.727, 8.832, 5.748], [5.708, 3.762, 1.857], [7.583, 6.652, 1.19], [7.71, 4.455, 4.988], [1.151, 8.772, 10.782], [7.974, 8.95, 11.013], [7.556, 10.036, 6.695], [5.32, 9.172, 10.955], [5.742, 0.672, 3.394], [1.453, 4.941, 11.019], [5.327, 5.431, 5.115], [2.239, 9.229, 4.979], [9.028, 4.771, 10.032], [10.629, 10.521, 10.148], [10.989, 8.443, 8.734], [5.83, 4.791, 9.716], [0.809, 2.074, 11.264], [8.162, 1.557, 3.035], [1.21, 4.907, 2.628], [10.231, 6.695, 0.501], [7.709, 3.18, 7.535], [2.334, 2.607, 8.037], [6.735, 10.887, 0.932], [6.4, 2.396, 10.699], [3.724, 8.329, 8.398], [7.371, 8.025, 4.99], [7.236, 1.411, 5.33], [4.068, 6.728, 0.157]], "Si": [[3.317, 8.171, 4.223], [1.605, 5.987, 3.785], [7.28, 0.506, 3.959], [6.718, 10.079, 10.948], [8.244, 9.405, 5.336], [0.195, 1.243, 4.437], [3.825, 5.522, 5.702], [5.228, 3.216, 9.838], [0.44, 9.626, 9.553], [3.808, 3.004, 7.272], [9.169, 6.617, 1.806], [9.525, 1.399, 2.071]]}}, "run_times": ["melt and quench on the learned potential PET-MAD-S 1.6 (with VASP's single points, to correct its pressure), 6 runs (97 atoms): 5,266 to 13,227 s each on 4 vCPUs (AMD EPYC).", "r²SCAN+rVV10 relaxation in VASP, 6 runs (97 atoms): 491 to 2,098 s each on 16 vCPUs (AMD EPYC, Intel Xeon).", "r²SCAN response to a field in VASP, 4 runs (97 atoms): 1,805 to 3,263 s each on 16 vCPUs (AMD EPYC, Intel Xeon).", "r²SCAN+rVV10 force constants in VASP, 4 runs (97 atoms): 1,004 to 1,529 s each on 16 vCPUs (AMD EPYC, Intel Xeon).", "r²SCAN+rVV10 elastic constants in VASP, 6 runs (97 atoms): 1,592 to 3,201 s each on 16 vCPUs (AMD EPYC, Intel Xeon).", "HSE06 levels in VASP, 4 runs (97 atoms): 338 to 536 s each on 16 vCPUs (AMD EPYC, Intel Xeon).", "r²SCAN optical spectrum in VASP, 4 runs (97 atoms): 888 to 1,600 s each on 16 vCPUs (AMD EPYC, Intel Xeon)."]}